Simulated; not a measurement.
{"formula": "La4SnBi2Te", "space_group": "I-4m2", "property": "plasma frequency and Fermi velocity", "method": {"name": "r²SCAN+rVV10", "program": "The DFT code and BoltzTraP2 26.3.1", "known_error": "In our tests on 28 metals, its plasma frequencies missed the measured ones by 13% in the median and were mostly too high, most of all in the magnets Fe and FeSn, at 1.7 and 2.6 times the measured."}, "notes": ["BoltzTraP2 interpolated the bands from 452 irreducible k-points. The sums over the Fermi surface are at 300 K, without spin–orbit coupling. The plasma frequency is Drude's, unscreened. All electrons are taken to have one mean free path λ, which isn't calculated. Correlations that make electrons heavier are left out."], "caution": "Some of these results are doubtful; see the notes after them.", "structure": {"cell": {"a": 6.573, "c": 13.15}, "sites": [["La", "4e", 0, 0, 0.2474], ["La", "4f", 0, 0.5, 0.0011], ["Sn", "2a", 0, 0, 0], ["Bi", "2b", 0, 0, 0.5], ["Bi", "2c", 0, 0.5, 0.25], ["Te", "2d", 0, 0.5, 0.75]], "relaxed_in": "r²SCAN+rVV10", "starting_structure": "a calculated one from the Alexandria database"}, "values": {"plasma_frequency_eV": 1.45, "rms_fermi_velocity_1e5_m_per_s": 4.33, "resistivity_times_mean_free_path_1e-16_ohm_m2": 106, "lowest_plasma_frequency_eV": 1.45, "highest_plasma_frequency_eV": 1.46, "resistivity_times_mean_free_path_along_best_axis_1e-16_ohm_m2": 102, "resistivity_times_mean_free_path_along_worst_axis_1e-16_ohm_m2": 108}, "ground_state": {"method": "r²SCAN+rVV10", "program": "dft", "energy_above_hull_meV_per_atom": 12, "magnetic_order": "none"}, "notes_on_the_results": {"notes": ["The plasma frequency is 1.46 eV in the ab plane and 1.45 along c, with a root mean square of 1.45. On their own k-mesh, these sums have 0.15 states per eV and atom at the Fermi level.", "The resistivity times λ is 108 × 10⁻¹⁶ Ω m² in the ab plane and 102 along c, with a harmonic mean of 106.", "In this method it has few carriers, whose number rests on a slight overlap of the bands, so these figures are only rough."]}, "run_times": {"this_property": ["r²SCAN+rVV10 single point with band energies (8 atoms, 147 k-points, bands at 30 k-points): 20 s on 4 vCPUs (AMD EPYC).", "r²SCAN+rVV10 single point with band energies, 6 runs (8 atoms, 147 k-points): from 16 s (bands at 84 k-points) to 49 s (bands at 320 k-points) on 16 vCPUs (AMD EPYC), summing to 3.5 min.", "BoltzTraP2, band interpolation and Boltzmann transport, 4 runs (8 atoms): from 3 s (6 bands, 30 irreducible k-points) to 4 s (7 bands, 452 irreducible k-points) on 4 vCPUs (AMD EPYC), summing to 13 s.", "Together these used 57 vCPU-minutes."]}}